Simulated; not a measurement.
{"formula": "Mg2Rh2Si", "space_group": "P4/mbm", "property": "electric field gradients and quadrupole couplings", "method": {"name": "r²SCAN", "program": "dft", "known_error": "In our tests on 74 crystals, 83 quadrupole couplings of various elements lay typically 10% from the measured ones, and within 25% four times in five, though small ones can be far off."}, "notes": ["The gradients are for atoms at rest. Vzz is the tensor's principal value of largest size. A coupling is the size of eQVzz/h, for the isotope's tabulated quadrupole moment Q (Stone, IAEA, INDC(NDS)-0833, 2021)."], "caution": "Some of these results are doubtful; see the notes after them.", "structure": {"cell": {"a": 6.091, "c": 4.291}, "sites": [["Mg", "4g", 0.1643, 0.6643, 0], ["Rh", "4h", 0.3474, 0.8474, 0.5], ["Si", "2b", 0, 0, 0.5]], "relaxed_in": "r²SCAN", "starting_structure": "a calculated one from the Open Quantum Materials Database"}, "values": {"sites": {"Mg": {"Vzz_1e21_V_per_m2": 1.86, "asymmetry": 0.66, "Vzz_axis": "at right angles to c", "isotope": "25Mg", "quadrupole_coupling_size_MHz": 8.96, "highest_NQR_line_MHz": 2.51}, "Rh": {"Vzz_1e21_V_per_m2": 3.82, "asymmetry": 0.36}, "Si": {"Vzz_1e21_V_per_m2": 7.1, "asymmetry": 0.0}}}, "ground_state": {"method": "r²SCAN", "program": "dft", "energy_above_hull_meV_per_atom": 12, "magnetic_order": "none"}, "notes_on_the_results": {"notes": ["At Rh and Si, a coarser mesh of k-points may change the gradient by up to a quarter, or by 0.04 × 10²¹ V/m² where it is small."]}, "run_times": {"this_property": ["r²SCAN single point with electric field gradients (10 atoms, 2,560 k-points): 15 s on 16 vCPUs (AMD EPYC).", "r²SCAN single point with electric field gradients (10 atoms, 1,152 k-points): 28 s on 4 vCPUs (AMD EPYC).", "Together these used 5.9 vCPU-minutes."]}}